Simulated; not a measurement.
{"formula": "SmCo3P2", "space_group": "Pmmn", "property": "Bader charges", "method": {"name": "r²SCAN, with Bader's analysis of the density", "program": "our DFT code", "known_error": "In our tests on ten compounds of lanthanides with 4f in the core, our DFT code's charge on the lanthanide was 0.03 to 0.08 e higher than VASP's, and no other element's differed by more."}, "notes": ["Sites are numbered by element in the order of the structure's list, and are given only where an element's atoms differ by 0.05 e or more.", "A Bader charge is not an oxidation state: in a salt it's usually smaller, and in an alloy it also counts how the atoms share the space.", "Our own script averages the atoms' charges, and gives any maximum of the density on a bond between two like atoms of a non-metal or metalloid to those atoms.", "Electrons between the atoms, as in an electride, count as an atom's unless the density has a maximum there.", "The remaining notes are on the crystal's structure and ground state.", "Sm is calculated as trivalent, with its 4f electrons held in the core, so their moment and levels are left out. Its PAW file is pslibrary's, regenerated with an added f projector that was set by agreement with VASP.", "r²SCAN puts the magnetic metals Cr, Fe and Co too low in energy beside many of their compounds, so one that has been made can seem unstable, most of all where that element is among its competing phases.", "r²SCAN can give a metal moments that are too large, or that the real one lacks, and can choose the wrong order."], "structure": {"origin_choice": 2, "cell": {"a": 3.741, "b": 10.478, "c": 12.243}, "sites": [["Sm", "2a", 0.25, 0.25, 0.0199], ["Sm", "4e", 0.25, 0.0662, 0.2934], ["Co", "2a", 0.25, 0.25, 0.4861], ["Co", "2b", 0.25, 0.75, 0.348], ["Co", "2b", 0.25, 0.75, 0.7966], ["Co", "4e", 0.25, 0.1329, 0.7872], ["Co", "4e", 0.25, 0.5473, 0.0706], ["Co", "4e", 0.25, 0.5835, 0.5046], ["P", "2b", 0.25, 0.75, 0.1608], ["P", "2b", 0.25, 0.75, 0.6164], ["P", "4e", 0.25, 0.0973, 0.6037], ["P", "4e", 0.25, 0.556, 0.8866]], "relaxed_in": "r²SCAN", "starting_structure": "a calculated one from the Materials Project"}, "values": {"mean_charges_e": {"Sm": 1.54, "Co": 0.03, "P": -0.82}, "charges_of_unlike_sites_e": {"Co1": 0.02, "Co2": 0.4, "Co3": -0.42, "Co4": 0.09, "Co5": 0.0, "Co6": 0.05, "P1": -0.84, "P2": -0.82, "P3": -0.71, "P4": -0.91}, "mean_basin_volumes_Å3": {"Sm": 15.8, "Co": 11.3, "P": 15.2}}, "ground_state": {"method": "r²SCAN", "program": "our DFT code", "energy_above_hull_meV_per_atom": 16, "magnetic_order_without_4f_moments": "ferrimagnetic"}, "run_times": {"this_property": ["Our DFT code, r²SCAN single point with Bader charges (36 atoms, 224 k-points, spin-polarised): 3.4 min on 16 vCPUs (AMD EPYC)."]}}